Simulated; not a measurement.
{"formula": "MnInBr2F", "space_group": "P4/mmm", "property": "band gap", "method": {"name": "HSE06, without phonons or spin–orbit coupling", "program": "dft", "known_error": "We have no test on such magnets, and in our tests on 44 magnetic insulators of 3d metals HSE06 missed the measured gap by 0.7 eV on average."}, "notes": ["Whether the gap is direct is judged in the zone of the magnetic cell, which is twice as large as the crystal's primitive cell and folds its bands.", "HSE06 with spin–orbit coupling isn't set up here for magnets.", "Spin–orbit coupling, which is left out, may change this gap.", "The remaining notes are on the crystal's structure and ground state.", "r²SCAN+U+rVV10 can choose the wrong magnetic order, or give one to a crystal that really has none."], "structure": {"cell": {"a": 5.467, "c": 4.006}, "sites": [["Mn", "1a", 0, 0, 0], ["In", "1d", 0.5, 0.5, 0.5], ["Br", "2f", 0, 0.5, 0], ["F", "1b", 0, 0, 0.5]], "relaxed_in": "r²SCAN+U+rVV10 (U = 1.7 eV on Mn)", "starting_structure": "a calculated one from the Alexandria database"}, "values": {"band_gap_eV": 1.72, "gap_type": "direct", "least_direct_gap_eV": 1.72, "band_gap_with_spin_orbit_eV": null, "sizes_of_the_largest_moments_within_atomic_spheres_μB": {"Mn": 4.07}}, "ground_state": {"method": "r²SCAN+U+rVV10", "program": "dft", "energy_above_hull_meV_per_atom": 41, "band_gap_eV": 1.42, "magnetic_order": "antiferromagnetic"}, "run_times": {"this_property": ["HSE06 single point with band energies (10 atoms, 3×3×3 k-mesh, bands at 1 k-point, spin-polarised): 18 s on 16 vCPUs (Intel Xeon).", "PBEsol+U single point (10 atoms, 16 k-points, spin-polarised): 7 s on 4 vCPUs (Intel Xeon).", "HSE06 single point (10 atoms, 3×3×3 k-mesh, spin-polarised): 13 s on 16 vCPUs (Intel Xeon).", "Together these used 8.7 vCPU-minutes."]}}